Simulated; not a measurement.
{"formula": "LaCu2Zn", "space_group": "R-3m", "property": "electric field gradients and quadrupole couplings", "method": {"name": "r²SCAN", "program": "dft", "known_error": "In our tests on 74 crystals, 83 quadrupole couplings of various elements lay typically 10% from the measured ones, and within 25% four times in five, though small ones can be far off."}, "notes": ["The gradients are for atoms at rest. Vzz is the tensor's principal value of largest size. A coupling is the size of eQVzz/h, for the isotope's tabulated quadrupole moment Q (Stone, IAEA, INDC(NDS)-0833, 2021)."], "caution": "Some of these results are doubtful; see the notes after them.", "structure": {"cell": {"a": 4.285, "c": 14.569}, "sites": [["La", "3a", 0, 0, 0], ["Cu", "6c", 0, 0, 0.1975], ["Zn", "3b", 0, 0, 0.5]], "relaxed_in": "r²SCAN", "starting_structure": "a calculated one from the Alexandria database"}, "values": {"sites": {"La": {"Vzz_1e21_V_per_m2": -4.52, "asymmetry": 0.0, "isotope": "139La", "quadrupole_coupling_size_MHz": 22.5, "highest_NQR_line_MHz": 4.82}, "Cu": {"Vzz_1e21_V_per_m2": 7.99, "asymmetry": 0.0, "Vzz_axis": "along c", "isotope": "63Cu", "quadrupole_coupling_size_MHz": 42.5, "highest_NQR_line_MHz": 21.2}, "Zn": {"Vzz_1e21_V_per_m2": 8.29, "asymmetry": 0.0, "isotope": "67Zn", "quadrupole_coupling_size_MHz": 24.5, "highest_NQR_line_MHz": 7.34}}}, "ground_state": {"method": "r²SCAN", "program": "dft", "energy_above_hull_meV_per_atom": 19, "magnetic_order": "none"}, "notes_on_the_results": {"notes": ["By Löwdin's projections, Cu's d orbitals hold 9.75 electrons, and dxy + dx²−y² − (dxz + dyz)/2 − dz² is +0.01, with z along the axis of Vzz. These counts move charge from anions to cations, so they compare only between sites with like neighbours, and to about 0.03 electron. A positive imbalance makes Vzz more positive, but uneven p orbitals, which aren't counted, often outweigh it.", "At La and Zn, a coarser mesh of k-points may change the gradient by up to a quarter, or by 0.04 × 10²¹ V/m² where it is small."]}, "run_times": {"this_property": ["r²SCAN single point with electric field gradients (4 atoms, 16,000 k-points): 41 s on 16 vCPUs (Intel Xeon).", "r²SCAN single point with electric field gradients (4 atoms, 5,600 k-points): 62 s on 4 vCPUs (Intel Xeon).", "r²SCAN single point (4 atoms, 3,125 k-points): 43 s on 4 vCPUs (Intel Xeon).", "Together these used 18 vCPU-minutes."]}}